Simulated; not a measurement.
{"formula": "Pd5Pt3", "space_group": "I-4m2", "property": "plasma frequency and Fermi velocity", "method": {"name": "r²SCAN", "program": "The DFT code and BoltzTraP2 26.3.1", "known_error": "In our tests on 28 metals, its plasma frequencies missed the measured ones by 13% in the median and were mostly too high, most of all in the magnets Fe and FeSn, at 1.7 and 2.6 times the measured."}, "notes": ["BoltzTraP2 interpolated the bands from 16422 irreducible k-points. The sums over the Fermi surface are at 300 K, without spin–orbit coupling. The plasma frequency is Drude's, unscreened. All electrons are taken to have one mean free path λ, which isn't calculated. Correlations that make electrons heavier are left out.", "These are the figures of the magnetic order that is given, and can change much with that order.", "The remaining notes are on the crystal's structure and ground state.", "The magnetic orders were compared without spin–orbit coupling, which is strong on Pt, and can change which is lowest."], "caution": "The crystal's structure or ground state is in some doubt; see the notes after the results.", "structure": {"cell": {"a": 3.925, "c": 15.618}, "sites": [["Pd", "2a", 0, 0, 0], ["Pd", "4e", 0, 0, 0.2508], ["Pd", "4f", 0, 0.5, 0.1244], ["Pt", "2b", 0, 0, 0.5], ["Pt", "4f", 0, 0.5, 0.6255]], "relaxed_in": "r²SCAN", "starting_structure": "a calculated one from the Alexandria database"}, "values": {"plasma_frequency_eV": 6.07, "rms_fermi_velocity_1e5_m_per_s": 3.75, "resistivity_times_mean_free_path_1e-16_ohm_m2": 6.4, "lowest_plasma_frequency_eV": 5.95, "highest_plasma_frequency_eV": 6.13, "resistivity_times_mean_free_path_along_best_axis_1e-16_ohm_m2": 6.1, "resistivity_times_mean_free_path_along_worst_axis_1e-16_ohm_m2": 7.09, "spin_polarisation_of_current_percent": 1}, "ground_state": {"method": "r²SCAN", "program": "dft", "energy_above_hull_meV_per_atom": 10, "magnetic_order": "ferromagnetic", "kind_of_order_is_decided_in_this_method": false}, "notes_on_the_results": {"notes": ["The plasma frequency is 6.13 eV in the ab plane and 5.95 along c, with a root mean square of 6.07.", "The resistivity times λ is 6.10 × 10⁻¹⁶ Ω m² in the ab plane and 7.09 along c, with a harmonic mean of 6.40.", "The mean plasma frequency is 4.31 eV for the majority spin and 4.27 eV for the minority spin, which add in squares. In these sums the two spins have 0.48 and 1.03 states per eV and atom, with root-mean-square velocities of 4.71 and 3.20 × 10⁵ m/s. With one relaxation time, the current's spin polarisation is 1%, in favour of the majority spin.", "The remaining notes are on the crystal's structure and ground state.", "The crystal lies 10 meV per atom above another structure of this formula, one from Alexandria in space group R-3m.", "The magnetic order is undecided, since the lowest states are too close to rank with confidence. DFT often gives a metal weak moments that the real one lacks, so this one's may not be real.", "Spin–orbit coupling takes the ground state's largest spin moment from 0.38 to 0.18 μB."]}, "run_times": {"this_property": ["r²SCAN single point with band energies, 69 runs (8 atoms, 800 k-points, spin-polarised): from 21 s (bands at 65 k-points) to 72 s (bands at 469 k-points) on 16 vCPUs (AMD EPYC), summing to 54 min.", "BoltzTraP2, band interpolation and Boltzmann transport, 5 runs (8 atoms): from 20 s (27 bands, 65 irreducible k-points) to 80 s (28 bands, 2,669 irreducible k-points) on 4 vCPUs (Intel Xeon), summing to 3.3 min.", "BoltzTraP2, band interpolation and Boltzmann transport, 2 runs (8 atoms, 28 bands): 5.6 min (7,560 irreducible k-points) and 52 min (16,422 irreducible k-points) on 32 vCPUs.", "Together these used 46 vCPU-hours."]}}